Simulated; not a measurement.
{"property": "formation energy and charge levels of a defect in a 2D semiconductor or insulator", "host": "monolayer HfSe₂ (1T)", "formula": "HfSe2", "defect": "Al on a site of Hf", "symbol": "Al_Hf", "series": ["Atoms on a site of Hf, in monolayer HfSe₂, with what is put in changing", "Monolayers with Al on the site of a cation, with the host changing"], "method": "Plane-wave PAW DFT in our DFT code, on a free-standing monolayer that repeats only in its plane, with no symmetry and no vibrations. r²SCAN+rVV10 made 61 rough relaxations in a cell of 36 sites at one k-point, from different sites, remade bonds, random moves and net spins, and from the lowest neutral shapes among 120 relaxations in a learned potential. The search had no starts from the learned potential PET-MAD. In 3,051 other cases its starts gave a neutral form over 0.1 eV (4% of a typical gap) below the other first starts' in 1.0%, and such a form of another defect in 2.4%. That test covered only neutral states. r²SCAN+rVV10 relaxed the lowest few at each charge in the main cell of 108 sites at Γ, and HSE06, which has no dispersion here, relaxed the lowest few of those, and each charge's shape at the next. r²SCAN+rVV10 also tried HSE06's lowest. rev-vdW-DF2 relaxed only r²SCAN+rVV10's lowest, or failing that HSE06's. Each of these three functionals has its own lattice, which is held. Forces were brought under 0.025 eV/Å. The charges from −2 to +2 were tried. The screened hybrid is a single point on HSE06's structure. It is r²SCAN with a share of exact exchange that follows the sheet's calculated screening, from 8% at short range to 100% at long range. Spin–orbit coupling is only in the values that name it, which are single points with any moment along the normal. Each listed charge's lowest state in the main cell was tested by our DFT code's search for lower electronic states. A charged cell is corrected to a lone defect by our own form of the dielectric-slab correction (after Komsa and others, Phys. Rev. X 4, 031044), with r²SCAN+rVV10's static polarisabilities and the far atoms' potentials.", "lab_check_and_known_error": "This kind missed its lab check for levels, sites and ionisation energies, and passed it for the type of doping. The levels were measured by tunnelling in Mo and W dichalcogenides on substrates, while these sheets are free, and are themselves uncertain by 0.1 to 0.35 eV. With spin–orbit shifts added, HSE06's one-electron levels missed 21 measured depths by 0.30 eV on average (14% of the gap, against a mark of 10%), mostly by being shallower, and ordered 87% of clearly different pairs rightly. Its charge transition levels missed 12 by 0.29 eV (15%), the screened hybrid's by 0.27 (14%), and both ordered only 55% rightly. HSE06 had the measured type of doping in 24 of 26 cases, and the site, shape or spin in 10 of 14, some of them measured on thicker crystals, and two hosts' ionisation energies missed by 3% on average. Before doubtful measurements were set aside those were 25 of 29, 10 of 15 and, for three hosts, 6%. No formation energy was checked against a measurement. In r²SCAN+rVV10, and mostly in Mo and W dichalcogenides, a cell about twice as large moved formation energies and levels by 0.02 eV on average (under 1% of the mean energy or gap), though a shallow carrier's can move by 0.2. In that functional VASP repeated 49 formation energies to 0.02 eV on average (0.7% of their mean size), and 99 levels to under 0.01 eV (0.3% of the gap). In 59 cases from across this kind, a search with three times the starts found an HSE06 state that was over 0.1 eV lower (4% of a typical gap) at 10 of 195 charges, by up to 0.85 eV, though at none in a Mo or W dichalcogenide.", "definitions": "A defect counts as named while its guests stay near their sites and no other atom leaves its own by most of a bond. Other defects of the same atoms, such as swaps, weren't searched in full. Charge transition levels are thermodynamic, between the lowest shapes and spins found at each charge, and include the weakly screened energy of charging a sheet in vacuum. Of the band gaps, only the screened hybrid's and G₀W₀'s have that energy too, so a level just beyond another method's edge (a negative depth) can be inside a free sheet's gap. The screened hybrid's depths can be a few tenths of an eV too large, as its gap is mostly wider than G₀W₀'s and lacks spin–orbit coupling. A substrate or a dielectric would narrow the gap, and make donors and acceptors shallower. A carrier spreads over the cell if its mean weight on the outer half of the atoms is over 60% of that on all. A charge that is only such a carrier isn't counted, and a method that doesn't hold a charge has no value for its levels. A defect that is positive at mid-gap acts as a donor, and one that is negative as an acceptor, while a neutral one may still be a deep trap. There two charges are given where a level lies within 0.1 eV, and a neutral defect's spread carrier counts as given up. The screening length is 2π times the in-plane polarisability. One-electron levels are Kohn–Sham eigenvalues above that method's valence band, aligned by the far atoms with no charge correction. They're among the ten bands on either side of the last filled one, less those that spread over the cell. Without spin or spin–orbit coupling each holds two electrons. HSE06's solid reservoirs have r²SCAN+rVV10's cells, which are scaled to its own minimum unless they hold layers, chains or molecules. In a limit that is rich in one of the host's elements, the monolayer sets the other's, and no further compound is considered. A method in which the monolayer is unstable against its elements has no such limits. Heights count from the bent sheet, and nearest atoms are in Å from the defect's middle, with z along the normal. Moments are Hirshfeld's. A small v is a vacancy.", "notes": ["At the charge +2, r²SCAN+rVV10 didn't hold a further hole at the defect.", "At the charge -2, r²SCAN+rVV10 didn't hold a further electron at the defect."], "host_values": {"lattice_constants_Å": {"HSE06": [3.771], "r²SCAN+rVV10": [3.755], "rev-vdW-DF2": [3.75]}, "bonds_in_HSE06_Å": {"Hf–Se": [2.68]}, "band_gap_eV": {"HSE06": 1.36, "screened hybrid": 2.06, "r²SCAN+rVV10": 0.95, "rev-vdW-DF2": 0.57, "r²SCAN+rVV10 with spin–orbit coupling": 0.78, "G₀W₀ from r²SCAN, on HSE06's structure": 2.03}, "valence_band_from_the_vacuum_eV": {"HSE06": -6.14, "screened hybrid": -6.49, "r²SCAN+rVV10": -5.9, "rev-vdW-DF2": -5.69, "r²SCAN+rVV10 with spin–orbit coupling": -5.71}, "static_screening_length_in_r²SCAN+rVV10_Å": 133.8, "formation_energy_eV_per_formula_unit": {"HSE06": -4.65, "r²SCAN+rVV10": -4.4, "rev-vdW-DF2": -3.82}}, "formation_energy_when_neutral_eV": {"caution": "Some of these results are doubtful; see the notes after them.", "from fcc Al and hcp Hf": {"HSE06": 3.12, "r²SCAN+rVV10": 2.86, "rev-vdW-DF2": 2.35}, "on the two limits": "They are lower bounds, since a guest's own compounds with the host's elements may form first, which can raise them by several eV.", "Hf-rich, with Al from fcc Al": {"HSE06": 3.12, "r²SCAN+rVV10": 2.86, "rev-vdW-DF2": 2.35}, "Se-rich, with Al from fcc Al": {"HSE06": -1.53, "r²SCAN+rVV10": -1.55, "rev-vdW-DF2": -1.48}, "notes_on_the_results": {"caution": ["A carrier spreads over the cell, so this value depends on the cell's size. In r²SCAN+rVV10 it moves by +0.27 eV from Γ to the zone's boundary."]}}, "charge_with_the_Fermi_level_at_mid_gap": {"HSE06": "-1", "screened hybrid": "-1", "r²SCAN+rVV10": "-1", "rev-vdW-DF2": "-1"}, "charges_stable_within_the_gap": {"HSE06": [0, -1], "screened hybrid": [0, -1]}, "charge_transition_levels": [{"transition": "(+1/0)", "caution": "Some of these results are doubtful; see the notes after them.", "from_the_vacuum_eV": {"HSE06": -6.38, "screened hybrid": -6.56, "r²SCAN+rVV10": -6.74, "r²SCAN+rVV10 with spin–orbit coupling": -6.9}, "above_the_valence_band_eV": {"HSE06": -0.24, "screened hybrid": -0.06, "r²SCAN+rVV10": -0.85, "r²SCAN+rVV10 with spin–orbit coupling": -1.18}, "below_the_conduction_band_eV": {"HSE06": 1.6, "screened hybrid": 2.12, "r²SCAN+rVV10": 1.8, "r²SCAN+rVV10 with spin–orbit coupling": 1.97}, "notes_on_the_results": {"caution": ["A carrier spreads over the cell at one of the two charges, so this value depends on the cell's size. In r²SCAN+rVV10 it moves by +0.11 eV from Γ to the zone's boundary. At the charge +1 the carrier is lower when spread over the cell in HSE06 and r²SCAN+rVV10, where a higher state that holds it is counted."]}}, {"transition": "(0/-1)", "caution": "Some of these results are doubtful; see the notes after them.", "from_the_vacuum_eV": {"HSE06": -5.92, "screened hybrid": -5.95, "r²SCAN+rVV10": -5.72, "rev-vdW-DF2": -5.51, "r²SCAN+rVV10 with spin–orbit coupling": -5.54}, "above_the_valence_band_eV": {"HSE06": 0.21, "screened hybrid": 0.54, "r²SCAN+rVV10": 0.18, "rev-vdW-DF2": 0.18, "r²SCAN+rVV10 with spin–orbit coupling": 0.18}, "below_the_conduction_band_eV": {"HSE06": 1.15, "screened hybrid": 1.51, "r²SCAN+rVV10": 0.77, "rev-vdW-DF2": 0.39, "r²SCAN+rVV10 with spin–orbit coupling": 0.61}, "notes_on_the_results": {"caution": ["A carrier spreads over the cell, so this is a shallow, band-like level whose depth is mostly set by the cell's size, above all in the screened hybrid. In r²SCAN+rVV10 it moves by -0.22 eV from Γ to the zone's boundary."]}}], "agreement_of_the_methods": "HSE06, r²SCAN+rVV10 and rev-vdW-DF2 agree on the sign of the formation energy from the elements, and span 0.77 eV, or 25% of the largest. HSE06, screened hybrid, r²SCAN+rVV10 and rev-vdW-DF2 agree on its charge at mid-gap. From the vacuum, the 3 functionals' (+1/0) levels span 0.36 eV, or 26% of HSE06's gap. From the vacuum, the 4 functionals' (0/-1) levels span 0.44 eV, or 32% of HSE06's gap.", "states": [{"charge": 1, "method": "HSE06", "net_spin_μB": 0, "structure": "One Al lies 0.51 Å along the normal and 0.65 Å sideways from a site of Hf, with 5 Se at 2.37, 2.40 (×2), 2.52 and 2.79 Å and 2 Hf at 3.30 and 3.35 Å. From it, that site's other neighbours are 1 Se at 3.62 Å. Of the host's atoms, these have drawn together: Se–Se from 3.80 to 2.45 Å. The sheet bends by 0.3 Å across the cell.", "Bader_charges_e": ["Al +2.24"], "one_electron_levels_in_the_gap_eV": {"HSE06": [], "r²SCAN+rVV10 with spin–orbit coupling": ["0.60 (×2): empty"]}, "charge_correction_eV": 0.44, "nearest_atoms": ["Al 0.00 0.00 0.52", "Se -0.14 2.49 0.83", "Se -1.51 1.74 -1.05", "Se 2.07 -0.45 1.58", "Se -1.90 -0.56 1.87", "Se -0.03 -1.50 -1.36", "Se 2.06 1.71 -1.92", "Hf -1.88 -2.69 0.19", "Hf 1.95 -2.68 0.04", "Hf 3.74 0.68 -0.30", "Hf 2.00 3.88 -0.55", "Hf -3.82 0.63 0.35", "Se 0.07 -3.74 1.66", "Hf -2.08 4.19 -0.07"], "next_states_found": [{"higher_by_eV": {"HSE06": 0.01}, "net_spin_μB": 0, "structure": "One Al lies 0.54 Å sideways from a site of Hf, with 6 Se at 2.41 (×2), 2.62 (×2) and 2.66 (×2) Å and 3 Hf at 3.33 and 3.52 (×2) Å. Of the host's atoms, these have drawn together: Se–Se from 3.80 to 2.47 Å. The sheet bends by 0.2 Å across the cell."}]}, {"charge": 0, "method": "HSE06", "net_spin_μB": 1, "structure": "One Al lies on a site of Hf, with 6 Se at 2.60 (×5) and 2.61 Å.", "Bader_charges_e": ["Al +2.23"], "holes_spread_over_the_cell": 1, "one_electron_levels_in_the_gap_eV": {"HSE06": [], "r²SCAN+rVV10 with spin–orbit coupling": []}, "nearest_atoms": ["Al 0.00 0.00 0.00", "Se 0.00 -2.10 -1.51", "Se 0.00 2.10 1.52", "Se -1.83 1.06 -1.52", "Se 1.83 1.06 -1.52", "Se 1.82 -1.05 1.53", "Se -1.83 -1.05 1.53", "Hf 3.71 0.00 0.01", "Hf 1.85 -3.21 0.01", "Hf -1.86 3.21 0.00", "Hf -3.71 0.00 0.00", "Hf 1.85 3.21 0.00", "Hf -1.86 -3.21 0.01"]}, {"charge": -1, "method": "HSE06", "net_spin_μB": 0, "structure": "One Al lies on a site of Hf, with 6 Se at 2.60 Å.", "Bader_charges_e": ["Al +2.23"], "one_electron_levels_in_the_gap_eV": {"HSE06": [], "r²SCAN+rVV10 with spin–orbit coupling": []}, "charge_correction_eV": 0.46, "nearest_atoms": ["Al 0.00 0.00 -0.01", "Se 0.00 -2.11 -1.52", "Se 1.82 1.06 -1.52", "Se -1.83 -1.05 1.52", "Se 0.00 2.11 1.52", "Se 1.82 -1.05 1.52", "Se -1.83 1.06 -1.52", "Hf 1.85 -3.21 0.00", "Hf -1.86 3.21 0.00", "Hf 3.71 0.00 0.00", "Hf 1.85 3.21 0.00", "Hf -1.86 -3.21 0.00", "Hf -3.71 0.00 0.00"]}], "run_times": ["r²SCAN+rVV10 single point in our DFT code (36 atoms): 17 s on 4 vCPUs (AMD EPYC).", "r²SCAN+rVV10 rough relaxations of the search, up to eight in turn, in our DFT code, 16 runs (36 atoms): 40 to 938 s each on 4 vCPUs (AMD EPYC 9755).", "relaxations with a learned potential, and not DFT (36 atoms): 8 s on one shared H100.", "r²SCAN+rVV10 single point in our DFT code, 5 runs (108 atoms): 53 to 231 s each on 16 vCPUs (AMD EPYC, AMD EPYC 9755).", "r²SCAN+rVV10 relaxation in our DFT code, 8 runs (108 atoms): 219 to 878 s each on 16 vCPUs (AMD EPYC 9755, Intel Xeon 6975P-C).", "HSE06 single point in our DFT code (108 atoms): 14 s on one H200.", "HSE06 relaxation in our DFT code, 7 runs (108 atoms): 17 to 48 s each on one H100.", "HSE06 search for a lower electronic state in our DFT code, 4 runs (108 atoms): 63 to 113 s each on one H100.", "r²SCAN+rVV10 search for a lower electronic state in our DFT code, 4 runs (108 atoms): 417 to 844 s each on 16 vCPUs (AMD EPYC 9755, Intel Xeon 6975P-C).", "screened hybrid single point in our DFT code (108 atoms): 35 s on one H200.", "screened hybrid single point with a search for a lower electronic state in our DFT code, 3 runs (108 atoms): 60 to 226 s each on one H100.", "rev-vdW-DF2 single point in our DFT code (108 atoms): 38 s on 16 vCPUs (AMD EPYC).", "rev-vdW-DF2 relaxation with a search for a lower electronic state in our DFT code, 3 runs (108 atoms): 147 to 594 s each on 16 vCPUs (AMD EPYC 9755).", "r²SCAN+rVV10 spin–orbit single point in our DFT code (108 atoms): 21 s on one H100.", "r²SCAN+rVV10 spin–orbit single point with a search for a lower electronic state in our DFT code, 3 runs (108 atoms): 26 to 84 s each on one H100."]}